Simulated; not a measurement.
{"fragment": "Cp", "formula": "C5H5", "abbreviations": {"Cp": "cyclopentadienyl, C5H5"}, "face": "CsCl-type RuSi(110)", "about": "Part of a network of reactions for the thermal atomic layer deposition of RuSi on itself. The slab was cut from the crystal at rev-vdW-DF2's lattice (a = 2.931 Å), and is 6.3 Å thick, with its lowest 50% of atoms held and Ru and Si outermost. In rev-vdW-DF2 it had the lowest surface energy of 8 endings of 5 low-index faces that aren't polar, each in its smallest cell, at chemical potentials midway between those of the film's equilibria with its two neighbouring solids. In rev-vdW-DF2's tests of this slab with Cl, CO and an adatom, a finer k-mesh than the energies' moved an energy of adsorption by up to 0.03 eV (1.5%), a wider cell (where the site was the same) by 0.02 eV (1.1%), and more held layers by 0.04 eV (2.2%), where the percentages are of those energies' mean size. The film is taken to be this form of the crystal, though it may grow in another, or be amorphous.", "method": "Plane-wave PAW DFT. rev-vdW-DF2 made the structures and vibrations, from starts that learned potentials proposed, and r²SCAN+rVV10, optB88-vdW and RPBE are single points on those structures. optB88-vdW is close kin to rev-vdW-DF2, so their agreement shows little, and RPBE has no dispersion, so it binds large fragments too weakly. A star marks what is adsorbed. Each fragment is alone in its cell on a clean face, where a film that grows is crowded and rough. Energies are electronic, with no zero-point energy unless they say so. The slab is Ru32Si32, with its lowest 32 atoms held, in a cell of 0.97 nm² by 22.5 Å, with a dipole correction. Its k-mesh is 2×2 shifted for structures and 3×3 for energies, which are extrapolated from a Gaussian smearing of 0.2 eV. Each energy had a search for lower electronic states. rev-vdW-DF2's also tested for a magnet, and the other methods have spin only where it found one. Free molecules and solids were relaxed in rev-vdW-DF2 too, in cells and meshes of their own, and each method has one cutoff for them and the slab. Atoms count as bonded within 1.22 times the sum of their covalent radii plus 0.1 Å, and hollows of different stacking aren't told apart. Wavenumbers are with the slab held still, so by the reduced mass the stretch of a bond to one of its atoms is too low, by up to about half where that atom is much the lighter.", "search": "The learned potential PET-MAD relaxed 112 starts, which were made by docking it at random sites. It then tried 96 changes to the lowest. Another learned potential relaxed 144 more starts. DFT relaxed 3 of the proposed structures.", "known_errors": ["Against 9 binding energies of H, O and small molecules on Ru, Rh and Ir, derived from measurements, the mean absolute error was 0.33 eV (29% of the mean size) in rev-vdW-DF2, 0.49 (43%) in r²SCAN+rVV10, 0.33 (29%) in optB88-vdW and 0.29 (25%) in RPBE. In rev-vdW-DF2, all of them were too strong. RPBE's error is mostly that of NH₃ and two alkanes, which it binds too weakly or not at all. In rev-vdW-DF2, 7 differences between them of over 0.2 eV (0.61 on average) were 25% off, and 100% had the right sign. So rev-vdW-DF2 missed our pass mark (0.2 eV and 25%, with differences under 50% off and 85% right in sign). Trends between faces are barely tested. No measured case had a halogen, a precursor or a large ligand, or was on Mo or a compound.", "A random 75 early fragments were searched again, about three times as hard and from another seed. In rev-vdW-DF2 that found a state over 0.1 eV lower (3% of a mean formation energy) in 6 of them, by at most 0.8 eV. The larger ones among them had had about 50 to 65 starts on PET-MAD, where later ones have 112."], "formation_energy_eV": {"reaction": "5 CH4(g) → (Cp)* + 7.5 H2(g)", "rev-vdW-DF2": 5.1, "r²SCAN+rVV10": 5.81, "optB88-vdW": 5.18, "RPBE": 6.88, "range": "1.78 eV, 31% of their mean size (0.71 eV without RPBE)", "signs": "agree"}, "in_rev-vdW-DF2": {"bonded": "C to 1 Ru (×4); C to 1 Si", "bonds_to_the_slab_Å": {"C1–Ru(s)": [2.34], "C3–Ru(s)": [2.34], "C5–Si(s)": [1.96], "C7–Ru(s)": [2.34], "C9–Ru(s)": [2.34]}, "own_bonds_Å": {"C1–C3": 1.41, "C3–C5": 1.5, "C5–C7": 1.5, "C1–C9": 1.48, "C7–C9": 1.41}, "bader_charge_e": -0.69, "bader_charges_e": {"C1": -0.11, "C3": -0.12, "C5": -0.52, "C7": -0.12, "C9": -0.11}, "work_function_eV": {"clean": 5.14, "with_it": 4.32}, "d_band_centre_of_the_bonded_atoms_when_clean_eV": -1.33, "largest_move_of_a_slab_atom_Å": 0.28, "poses_and_their_eV_above_it_on_the_structures_mesh": [["C to 1 Ru (×4); C to 1 Si", 0.0], ["C to 1 Ru (×3)", 0.09], ["C to 1 Ru (×2)", 0.1]], "structure_Å": "C1 0.00 0.00 2.17; H2 -1.04 0.01 2.50; C3 0.84 -1.14 2.17; H4 0.53 -2.12 2.53; C5 2.27 -0.70 2.15; H6 2.95 -1.18 2.87; C7 2.20 0.80 2.17; H8 3.03 1.41 2.53; C9 0.85 1.21 2.17; H10 0.49 2.18 2.50; Ru(s) 0.00 -0.87 0.00; Si(s) 2.67 -0.98 0.25; Ru(s) 1.67 1.49 0.00"}, "run_times": ["a search for a fragment's poses with the learned potential PET-MAD (74 atoms): 479 s on 16 vCPUs (AMD EPYC).", "relaxations with a learned potential, and not DFT (74 atoms): 15 s on one shared H100.", "rev-vdW-DF2 relaxation of a slab, 4 runs (64 to 74 atoms): 22 to 322 s each on 16 vCPUs (AMD EPYC, Intel Xeon).", "rev-vdW-DF2 single point on a slab, with a search for lower electronic states, 4 runs (64 to 74 atoms): 13 to 353 s each on 16 vCPUs (AMD EPYC, Intel Xeon).", "r²SCAN+rVV10 single point on a slab, with a search for lower electronic states, 2 runs (64 to 74 atoms): 57 to 70 s each on 16 vCPUs (AMD EPYC).", "optB88-vdW single point on a slab, with a search for lower electronic states, 2 runs (64 to 74 atoms): 22 to 25 s each on 16 vCPUs (AMD EPYC).", "RPBE single point on a slab, with a search for lower electronic states, 2 runs (64 to 74 atoms): 15 to 26 s each on 16 vCPUs (AMD EPYC).", "rev-vdW-DF2 force constants of an adsorbate by finite differences in the DFT code, 2 runs (74 atoms): 290 to 671 s each on 16 vCPUs (AMD EPYC, Intel Xeon)."]}